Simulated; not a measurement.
{"formula": "PbTaSe2", "space_group": "P-6m2", "property": "sound speeds, the Debye temperature, and rough estimates of the thermal conductivity", "method": {"name": "Christoffel's equation for sound, starting from the crystal as relaxed in revTPSS", "program": "VASP 6.6.1", "run_in": "revTPSS", "by_quantity": ["Debye temperature, longitudinal speed of sound, transverse speed of sound: revTPSS, from the elastic constants"], "in_general": "The elastic constants, from strained cells in the ground state's own method, give the speeds and the Debye temperature. Cahill's model gives the conductivity of a glass, and Slack's formula a rough one for the crystal, with no scattering calculated and the anharmonicity guessed from Poisson's ratio. In our test on 51 measured crystals, with r²SCAN's elastic constants, Slack's was typically off by a factor of 2.6, either way. The ground state's own program gives the stresses. Our own scripts fit the elastic constants to them, and apply the published formulas."}, "caution": "Some of these results are doubtful; see the notes after them.", "values": {"longitudinal_sound_speed_of_a_polycrystal_in_km/s": 3.08, "shear_sound_speed_of_a_polycrystal_in_km/s": 1.38, "Debye_mean_of_the_sound_speeds_in_km/s": 0.99, "highest_sound_speed_in_any_direction_in_km/s": 4.1, "lowest_sound_speed_in_any_direction_in_km/s": 0.33, "acoustic_impedance_of_a_polycrystal_in_MRayl": 29.2, "Debye_temperature_from_the_elastic_constants_in_K": 102, "least_lattice_thermal_conductivity_at_300_K_by_Cahill's_model_in_W/(m_K)": 0.38, "lattice_thermal_conductivity_at_300_K_by_Slack's_formula_in_W/(m_K)": null}, "structure": {"cell": {"a": 3.43, "c": 9.412}, "sites": [["Pb", "1a", 0, 0, 0], ["Ta", "1d", "1/3", "2/3", 0.5], ["Se", "2g", 0, 0, 0.3234]], "relaxed_in": "revTPSS", "starting_structure": "a measured one from the Crystallography Open Database"}, "notes_on_the_results": {"notes": ["Sound, from the elastic constants by VASP's revTPSS: in a polycrystal 3.08 km/s lengthwise and 1.38 in shear, from a bulk modulus of 66.1 GPa, a shear modulus of 17.9 GPa and a density of 9.46 g/cm³. Its acoustic impedance is 29.2 MRayl.", "The three waves' speeds in km/s are 3.79, 2.26 and 0.33 along a; 4.10, 0.33 and 0.33 along c. Over all directions they range from 0.33 to 4.10.", "Debye temperature: 102 K, from a mean speed of 0.99 km/s, which is over the single crystal's directions and weights the slowest waves most.", "Cahill's model gives 0.38 W/(m K) at 300 K for the conductivity that its lattice would have as a glass, which is roughly the least that it could have.", "In revTPSS it is a metal, whose electrons carry and scatter heat, so Slack's estimate is left out.", "A strain moves atoms by up to 0.07 Å, so a constant may depend on the strain's size."]}, "run_times": {"this_calculation": ["The learned potential PET-OMat, finite-difference Hessian to precondition DFT's relaxation, 5 runs (4 atoms): 8 to 13 s each on 4 vCPUs (AMD EPYC), summing to 58 s.", "VASP, revTPSS relaxation in a fixed cell for the elastic constants, 3 runs (4 atoms, 3,528 k-points): from 2.5 min (2 steps) to 4.3 min (3 steps) on 16 vCPUs (Intel Xeon), summing to 11 min.", "VASP, revTPSS relaxation in a fixed cell for the elastic constants, 2 runs (4 atoms, 3,528 k-points): 15 min (3 steps) and 28 min (7 steps) on 32 vCPUs (AMD EPYC).", "VASP, revTPSS single point for the elastic constants (4 atoms, 3,528 k-points): 3.5 min on 16 vCPUs (AMD EPYC).", "Together these used 27 vCPU-hours."]}}